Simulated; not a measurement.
{"formula": "WSe2", "space_group": "P6_3/mmc", "property": "point defect", "of": {"defect": "Si on W's site"}, "method": {"name": "DD-RSH-CAM supercell at one k-point, with the atoms relaxed from where r²SCAN+rVV10 left them after a search in PBEsol, and corrected for its size", "program": "VASP 6.6.1, with our DFT code for the band gap and the permittivities, and pydefect 0.10.1 for the correction", "known_error": "This sort of defect wasn't checked systematically, but donors' levels deeper than 0.1 eV were 0.4 eV from measured ones on average, and anion vacancies' 0.2 eV; those tests had no relaxation in the hybrid. This method failed a later check on impurities of many sorts, though it would have passed without the cases in Ge. It missed 6 of 24 measured levels, and we allowed at most a fifth. With each missed one put at a band edge, it was off by 19% of the gap on average, and a guess of mid-gap by 28%. That leaves out 82 more, which it hadn't settled or hadn't been run for. Of the 17 in hosts other than Ge it missed 3, and was off by 14%, against that guess's 25%."}, "notes": ["Charges from +2 to −2 were calculated, in a supercell of 54 atoms whose images lie 9.9 Å apart. There, at one mean-value k-point, away from Γ, VASP relaxed 24 defect structures with PBEsol, and then, with r²SCAN+rVV10, the best at each charge that the defect held. A relaxation stops, often at its first step in the second functional, once it is predicted to gain under 4 meV more in the first or 8 meV in the second, and that gain is counted. One that runs out of steps may have up to 50 meV left. The size correction (after Kumagai and Oba) uses a static permittivity of 6.4 to 14.6 by axis.", "An electron that might trap itself beside it wasn't sought. Only the nearest neighbours are listed, so longer bonds may be left out.", "The remaining notes are on the crystal's structure and ground state.", "The gap in r²SCAN+rVV10 is typically 20 to 30% too narrow, by our tests."], "caution": "Some of these results are doubtful; see the notes after them.", "values": {"stable_charges": null, "transition_levels": null}, "structure": {"cell": {"a": 3.3, "c": 13.149}, "sites": [["W", "2c", "1/3", "2/3", 0.25], ["Se", "4f", "1/3", "2/3", 0.6233]], "relaxed_in": "r²SCAN+rVV10", "starting_structure": "a measured one from the Crystallography Open Database"}, "ground_state": {"method": "r²SCAN+rVV10", "program": "our DFT code", "energy_above_hull_meV_per_atom": 0, "magnetic_order": "none"}, "notes_on_the_results": {"notes": ["The defect's levels aren't settled, since not every starting structure settled in the search for a distortion that traps a hole there. What follows is what came out all the same, and none of it is settled.", "VASP then relaxed the perfect cell and five of the defect's structures in DD-RSH-CAM, on the same lattice but without dispersion forces. The perfect cell's atoms moved by up to 0.02 Å, which gained 0.21 eV, and the defect's structures were given the same moves beforehand. The valence-band top is the perfect cell's highest level, moved by r²SCAN's step from its k-point to the true top. The gap of 1.52 eV is DD-RSH-CAM's by our DFT code on r²SCAN's structure, plus the 0.02 eV by which relaxing widened it at the cell's k-point. These values leave out spin–orbit coupling, which narrows the ground state's gap by 0.08 eV. DD-RSH-CAM's share of exact exchange falls from 100% at short range to 8% at long range, which is the inverse of the crystal's electronic permittivity, and is half way between at 0.4 Å. Where a band edge is made of d levels whose shell isn't full, DD-RSH-CAM's gap can be far too wide: by 1 to 3 eV in the monoxides from MnO to NiO (Liu et al., 2020, J. Phys.: Condens. Matter 32, 015502). In our tests it is 0.7 eV too wide in TiO₂, whose shell is empty, and in LiCoO₂, whose cobalt has no moment, it is 6.5 eV where HSE06 gives 4.2.", "As the Fermi level rises through the gap, the defect's charge goes from 0 to −1, then −2. (0/−1) lies 0.66 eV above the valence-band top and 0.85 eV below the conduction-band bottom. (−1/−2) lies 1.33 eV above the valence-band top and 0.19 eV below the conduction-band bottom.", "Counting from the valence-band top, the study from r²SCAN+rVV10's energies, in HSE06's gap of 1.5 eV, has (0/−1) at 0.66 eV; (−1/−2) at 1.24 eV. That puts (0/−1) 0.84 eV and (−1/−2) 0.26 eV below HSE06's conduction-band bottom.", "At a charge of 0, it has 5 Se at 2.36 to 2.51 Å and 2 W at 2.85 Å, where W had 6 Se at 2.51 Å (of which 1 Se is now 3.43 Å away), and lies 0.7 Å off the site. At a charge of −1, with one unpaired electron and 68% of the atoms' spin on two W, it has 5 Se at 2.36 to 2.50 Å and 2 W at 2.84 Å, where W had 6 Se at 2.51 Å (of which 1 Se is now 3.41 Å away), and lies 0.6 Å off the site. At a charge of −2, it has 5 Se at 2.36 to 2.46 Å and 2 W at 2.86 Å, where W had 6 Se at 2.51 Å (of which 1 Se is now 3.37 Å away), and lies 0.6 Å off the site.", "At a charge of +2 it can rearrange, but the best such structure that was found misses being stable by 0.62 eV where it comes nearest: it has 6 Se at 2.49 Å, where W had 6 Se at 2.51 Å.", "The defect's own relaxation in DD-RSH-CAM gained 0.01 eV at +2, 0.00 eV at +1, 0.01 eV at 0, 0.01 eV at −1 and 0.01 eV at −2.", "At a charge of 0 the defect can capture an electron from the conduction-band bottom, which frees 0.85 eV. Its luminescence isn't settled, since its levels aren't, so these numbers are only for information. The atoms then move, by 1.6 amu^½ Å in mass-weighted distance, and give 0.08 eV to phonons, so the emission peaks at 0.78 eV. They relax too little within the cell for the phonons' energy to be told from noise, but by a classical estimate the band is 0.15 eV wide at half its height at 300 K. As it came, that energy is 20 meV, for a Huang–Rhys factor of 3.8, which is only for information. The two states' parabolas cross 2.0 eV up, which is the classical barrier to capture without light. Any error in DD-RSH-CAM's gap passes into these energies.", "That near the conduction-band bottom, and at so high a charge, (−1/−2) may not lie in the gap at all, given the error of the correction for the cell's size. Not every starting structure settled in the search for a distortion that traps a hole at a charge of 0, so a lower state at a charge of +1 may have been missed.", "No functional gave this defect settled charges or levels, so there are none to compare.", "Across a series of dopants on W's site in this crystal, r²SCAN+rVV10, HSE06 and DD-RSH-CAM mostly agree on the trend of the levels that all three give as values. Among 15 dopants, 109 pairs of those levels have the same charges and lie at least 5% of the gap apart in some functional, and all three put 108 of these pairs in the same order. That leaves out any level that one of them doesn't settle, on which they may agree less. On whether a dopant can turn positive, negative, both or neither anywhere in the gap, they agree for 13 of the 15 whose stable charges all three give."]}, "run_times": {"this_property": ["Our DFT code, r²SCAN DFPT permittivity and Born charges with their ground state (6 atoms, 128 k-points, further k-points of its own for the field's response): 41 s on 4 vCPUs (Intel Xeon).", "Our DFT code, RPA@r²SCAN dielectric matrix at one q-point with its ground state (6 atoms, 9 k-points, 1,113 empty bands, 150 eV screening cutoff): 21 s on 16 vCPUs (Intel Xeon).", "Our DFT code, DD-RSH-CAM single point (6 atoms, 128 k-points): 33 s on 16 vCPUs (Intel Xeon).", "Our DFT code, DD-RSH-CAM's screened stand-in single point with band energies (6 atoms, 128 k-points, bands at 3 k-points): 23 s on 16 vCPUs (AMD EPYC).", "Our DFT code, r²SCAN single point, 2 runs (6 atoms): 4 s (363 k-points) and 6 s (98 k-points) on 4 vCPUs.", "Our DFT code, r²SCAN single point with band energies, 3 runs (6 atoms): from 4 s (98 k-points, bands at 27 k-points) to 15 s (243 k-points, bands at 4 k-points) on 4 vCPUs, summing to 28 s.", "Our DFT code, HSE06 single point with band energies (6 atoms, 128 k-points, bands at 3 k-points): 21 s on 16 vCPUs (AMD EPYC).", "Our DFT code, r²SCAN DFPT Γ-point phonons, permittivity and Born charges with their ground state (6 atoms, 128 k-points, further k-points of its own for the field's response): 44 s on 4 vCPUs (AMD EPYC 9R45).", "pydefect, finite-size charge corrections, 34 runs: 1 to 4 s each on 4 vCPUs, summing to 88 s.", "Its runs, timed or not, include those on the perfect crystal, and the semilocal search for the defect's structures."]}}